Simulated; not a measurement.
{"formula": "MgTiNi2", "space_group": "P4/mmm", "property": "relaxed structure and formation energy", "method": {"name": "r²SCAN", "program": "dft", "known_error": "On alloys and other crystals with few anions or none in our tests, it missed measured formation enthalpies by 0.05 eV per atom and volumes by 1.5% on average. Its competing phases and elements may have used any of our builds. Put on one zero, their energies agreed within 0.13 meV per atom in nine of ten, but about one magnetic run in fifty ended in another state."}, "notes": ["A learned potential took the relaxation's first steps, and DFT finished it. No distortion of lower symmetry was looked for, except any that an order of spins or orbitals brings, so the crystal may be unstable against one.", "The hull is built from a list of measured and predicted phases of these elements, in the same method. Most of those were relaxed by a learned potential and then loosely by DFT, which in a few left the potential's cell as it was.", "In our tests the cohesive energies of 22 transition metals missed by 0.4 eV per atom on average, and a compound carries its elements' errors in proportion.", "The states at the Fermi level are averaged over about 0.1 eV.", "The formation energy is relative to hcp Mg, ω-Ti (lower in r²SCAN than its usual form) and ferromagnetic fcc Ni."], "caution": "Some of these results are doubtful; see the notes after them.", "structure": {"cell": {"a": 2.988, "c": 6.196}, "sites": [["Mg", "1a", 0, 0, 0], ["Ti", "1b", 0, 0, 0.5], ["Ni", "2h", 0.5, 0.5, 0.282]], "relaxed_in": "r²SCAN", "before_relaxation": {"source": "a calculated one from the Alexandria database", "space_group": "P4/mmm", "cell": {"a": 2.995, "c": 6.33}, "sites": [["Mg", "1a", 0, 0, 0], ["Ti", "1b", 0, 0, 0.5], ["Ni", "2h", 0.5, 0.5, 0.2822]]}}, "values": {"formation_energy_eV_per_atom": -0.308, "energy_above_hull_meV_per_atom": 38, "cohesive_energy_eV_per_atom": 4.23, "band_gap_eV": 0.0, "states_at_fermi_level_per_eV_per_atom": 0.72, "unenhanced_sommerfeld_coefficient_mJ_per_K2_per_mol_of_atoms": 1.7, "density_g_per_cm3": 5.69, "volume_Å3_per_atom": 13.83, "magnetic_order": "none", "dimensions_of_bonding": 3, "is_polar": false, "nearest_neighbours_Å": {"Ti–Ni": 2.51, "Mg–Ni": 2.74}, "neighbours": {"Mg": "8 Ni at 2.74 Å, 4 Mg at 2.99 Å and 2 Ti at 3.10 Å", "Ti": "8 Ni at 2.51 Å, 4 Ti at 2.99 Å and 2 Mg at 3.10 Å", "Ni": "4 Ti at 2.51 Å, 5 Ni (1 at 2.70 and 4 at 2.99 Å) and 4 Mg at 2.74 Å"}, "lowest_mixture_of_other_formulas": [{"formula": "Mg3TiNi2", "space_group": "Fd-3m", "share_of_atoms": 0.5, "formation_energy_eV_per_atom": -0.249, "structure_is_from": "the Materials Project"}, {"formula": "TiNi3", "space_group": "P6_3/mmc", "share_of_atoms": 0.333, "formation_energy_eV_per_atom": -0.465, "structure_is_from": "the Materials Project"}, {"formula": "TiNi", "space_group": "Cmcm", "share_of_atoms": 0.167, "formation_energy_eV_per_atom": -0.4, "structure_is_from": "the Materials Project"}], "energy_above_that_mixture_meV_per_atom": 38}, "notes_on_the_results": {"notes": ["Learned potentials relaxed some other structures of this formula and put them higher, and DFT didn't calculate them, so one may still be lower. The nearest is in space group Fm-3m, and is estimated to lie about 55 meV per atom higher.", "The relaxed crystal is itself among the listed phases, one from Alexandria.", "No lower state came from starting with parallel or opposed spins."]}, "run_times": {"relaxation_and_ground_state": ["The learned potential PET-OMat, first guess at the structure, which DFT may not use (4 atoms): 8 s on 4 vCPUs (Intel Xeon).", "r²SCAN single point, 10 runs: from 6 s (4 atoms, 576 k-points, light settings) to 17 s (8 atoms, 288 k-points, spin-polarised, light settings) on 4 vCPUs (AMD EPYC), summing to 1.9 min.", "r²SCAN relaxation (4 atoms, 648 k-points, 5 steps): 12 s on 4 vCPUs (AMD EPYC).", "r²SCAN relaxation (4 atoms, 3,872 k-points, 6 steps): 12 s on 16 vCPUs (AMD EPYC).", "r²SCAN single point with band energies (4 atoms, 810 k-points, bands at 337 k-points): 14 s on 4 vCPUs (AMD EPYC).", "Together these used 13 vCPU-minutes."]}}